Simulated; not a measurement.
{"material": "amorphous La₃₉Hf₃₃Zr₂₈ oxynitride with 43% N", "nominal_atomic_percent": {"Hf": 13.28, "La": 15.69, "N": 25.7, "O": 34.07, "Zr": 11.26}, "how_its_cells_were_made": "The learned potential PET-MAD-S 1.6 cooled 6 melts of about 99 atoms (starting temperature 4400 to 4500 K) at 96 to 98 K/ps, with its pressure corrected to DFT's, to 45% of their starting temperature, and then to 300 K in a few ps. VASP, in r²SCAN+rVV10 without spin, then relaxed each glass's atoms and volume at 0 K. Springs kept the hot anions from pairing. So fast a quench leaves more disorder than a real glass has, and the composition may really crystallise or unmix.", "cell": "Number 3 of 6. One cell's values scatter about the glass's.", "atoms_in_the_cell": {"Hf": 13, "La": 15, "N": 25, "O": 33, "Zr": 11}, "structure": {"method": "A learned potential's quench, last relaxed in r²SCAN+rVV10 by our DFT code.", "cubic_cell_side_angstrom": 11.378, "positions_angstrom": {"Hf": [[0.88, 2.89, 11.19], [11.37, 1.98, 3.42], [2.46, 11.36, 4.02], [8.74, 3.31, 8.68], [5.22, 10.61, 1.93], [0.09, 0.74, 6.73], [6.11, 0.52, 10.49], [0.68, 6.1, 5.48], [5.25, 8.96, 9.41], [7.8, 1.8, 2.61], [5.87, 1.98, 5.14], [5.45, 7.71, 0.89], [8.45, 7.02, 1.86]], "La": [[11.28, 10.93, 1.05], [0.51, 3.92, 8.03], [8.33, 10.05, 3.6], [5.33, 5.13, 3.53], [2.71, 9.45, 11.35], [5.43, 3.16, 8.26], [10.98, 6.67, 10.45], [3.51, 5.32, 10.55], [9.28, 8.04, 6.49], [5.32, 10.04, 5.81], [4.11, 2.42, 1.83], [8.04, 0.39, 7.26], [2.32, 8.98, 7.42], [8.22, 9.5, 11.05], [8.88, 3.89, 5.4]], "N": [[2.4, 3.83, 0.88], [5.48, 9.99, 11.38], [7.19, 4.55, 9.52], [1.44, 6.89, 3.78], [2.54, 2.39, 7.7], [11.17, 2.16, 1.33], [1.18, 11.05, 8.11], [2.92, 9.63, 4.95], [7.19, 8.6, 1.79], [10.22, 2.31, 7.18], [4.69, 8.33, 7.55], [1.26, 1.44, 5.1], [8.82, 0.14, 1.5], [9.44, 8.19, 9.02], [10.49, 2.87, 10.01], [6.21, 2.94, 3.31], [8.41, 3.13, 1.06], [4.01, 1.22, 4.59], [4.02, 7.68, 10.71], [11.34, 5.83, 1.46], [9.5, 2.6, 3.55], [4.6, 6.94, 4.94], [7.72, 1.67, 9.79], [10.18, 10.48, 6.91], [7.46, 2.95, 7.01]], "O": [[4.19, 8.81, 2.09], [3.2, 3.91, 3.62], [0.38, 4.01, 3.46], [10.16, 5.81, 5.65], [1.22, 8.99, 1.7], [0.47, 11.34, 3.15], [10.04, 11.02, 10.28], [8.67, 6.04, 0.01], [7.63, 9.51, 5.85], [6.47, 6.02, 1.46], [9.96, 8.3, 0.88], [1.23, 4.88, 10.01], [7.64, 0.94, 4.6], [3.71, 6.27, 2.13], [4.37, 5.33, 8.28], [0.67, 7.46, 6.88], [3.33, 0.03, 2.05], [6.69, 7.67, 10.27], [4.58, 1.44, 9.79], [0.89, 8.71, 9.86], [7.26, 6.64, 7.24], [9.61, 7.97, 3.5], [6.06, 10.37, 3.66], [4.85, 3.61, 5.89], [6.72, 10.44, 9.1], [1.71, 1.11, 10.76], [5.17, 3.87, 0.15], [9.68, 5.23, 8.6], [3.6, 10.24, 9.17], [1.7, 4.56, 6.07], [8.63, 5.34, 3.05], [5.74, 0.72, 6.82], [6.02, 1.01, 1.17]], "Zr": [[9.29, 1.65, 11.18], [11.36, 7.64, 2.46], [5.21, 6.54, 6.91], [2.85, 2.83, 5.62], [7.08, 4.43, 0.17], [9.99, 4.2, 2.08], [3.27, 7.9, 3.74], [2.68, 0.81, 8.99], [1.94, 5.03, 2.43], [7.99, 6.42, 9.16], [10.83, 9.86, 8.86]]}}, "density": {"method": "The volume that VASP's r²SCAN+rVV10 gave after the learned potential's quench.", "known_error": "It was 4% from the measured density (root mean square) in 45 oxide glasses and dense films.", "g_per_cm3": 7.09}, "thermal_conductivity": {"method": "Calculated by the harmonic theory of Allen and Feldman, in r²SCAN+rVV10 without spin, by our plane-wave PAW DFT code. That relaxed the cell's atoms again at its volume, to 0.003 eV/Å, and found its force constants by perturbation theory, at 500 eV and Γ. They were interpolated to 4×4×4 wavevectors, with the long-ranged forces of the Born charges. A mode's diffusivity sums its couplings to the others by the heat flux, and we gave that sum's delta function a Gaussian's standard deviation of 0.98 meV, which is four spacings of the lower half of the modes. The modes have Bose–Einstein statistics, and the structure is frozen at every temperature. Anharmonicity, the long free paths of sound waves, any electrons' heat and a film's interfaces are left out.", "known_error": "It usually reads low, and it failed its check on films. For about 55 bulk oxide glasses at room temperature, it gave a median 0.8 of the measured value, and 0.65 to 1.1 for eight in ten. About a quarter of those were measured as diffusivities, which we multiplied by our own heat capacities. For 19 oxide and nitride films the median was 0.8 too, but that range was 0.5 to 1.6, and it predicted the changes between one laboratory's films no better than assuming none. In–Zn and In–Ga–Zn oxides read 0.45 to 0.75, and no oxide of Hf or Zr could be checked. Other temperatures are nearly unchecked, and the cold values can be much lower still, as Si₃N₄'s was at 100 K.", "cautions": ["Some of these results are doubtful; see the notes after them."], "at_300_k_w_per_m_k": 0.746, "along_x_y_and_z_at_300_k_w_per_m_k": [0.785, 0.762, 0.69], "by_temperature_w_per_m_k": {"100 K": 0.401, "150 K": 0.535, "200 K": 0.631, "250 K": 0.699, "300 K": 0.746, "400 K": 0.803, "500 K": 0.834, "600 K": 0.853}, "notes_on_the_results": {"cautions": ["In this cell, some interpolated modes away from Γ are imaginary, and are left out."]}}, "dielectric_response": {"method": "Perturbation theory in r²SCAN+rVV10 by our DFT code, on a shifted 2×2×2 mesh, with the ions' part from the harmonic modes at Γ. One soft mode can dominate that part in a cell.", "known_error": "These weren't themselves checked against measurements. In 356 oxide cells both constants were a median 2% above those of a method in VASP, whose static constant erred by about 25% against measured oxides. That one was 1.6 to 1.8 times too high for five of nine films with much La or Zr, and only 0.4 to 0.6 of the four highest measured constants, those of Nb₂O₅, SrTa₂O₆, LaLuO₃ and a bismuth borate.", "electronic_dielectric_constant": 5.69, "static_dielectric_constant": 28.2, "mean_born_charges_e": {"Hf": 4.51, "La": 4.19, "N": -3.38, "O": -2.7, "Zr": 4.75}}, "run_times": ["r²SCAN+rVV10 relaxation, perturbation theory with a field and Allen–Feldman sums in our DFT code (97 atoms): 824 s on 16 vCPUs (AMD EPYC)."]}